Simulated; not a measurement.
{"formula": "Mo2NiB2", "space_group": "Immm", "property": "surface energy and work function", "of": {"face": "(0 1 1)", "terminations": ["Ni, with MoB at 1.14 Å beneath it as cut", "MoB, with MoB at 1.54 Å beneath it as cut"]}, "method": {"name": "r²SCAN on a slab", "program": "dft", "known_error": "In our r²SCAN tests, work functions were 0.2 eV too low on average and up to 0.7 (37 faces of 16 crystals), and five elements' mean surface energies within 21% of measurement; compounds' are untested."}, "notes": ["The slab has no spin, so any moment that Ni would take up at the face is left out.", "The surface stress is rough: in our test on one face of a metal, it went from 0.8 to 1.9 N/m with the mesh and the thickness.", "The cut breaks 29.9 Mo–Ni (2.65 to 2.67 Å), 15.0 Mo–B (2.52 Å), 15.0 Mo–Mo (2.86 Å) and 15.0 Ni–B (2.08 Å) bonds per nm², for the two new faces together.", "The slab's two sides differ, so its energy and stress are their means, and any pair of numbers is in the order of the terminations.", "The slab is bare and stoichiometric. A learned potential (PET-OMat) chose its cut and starting positions, from which r²SCAN relaxed it, with its middle held. A reconstruction may have been missed, and no other thickness was tried."], "values": {"mean_surface_energy_J_per_m2": 3.53, "work_function_eV": [4.64, 3.96], "mean_tensile_surface_stress_averaged_over_directions_N_per_m": 3.6, "outer_atoms_move_out_from_slab_middle_A": [{"Ni": -0.1}, {"Mo": -0.07, "B": -0.08}]}, "structure": {"cell": {"a": 3.178, "b": 4.54, "c": 7.079}, "sites": [["Mo", "4i", 0, 0, 0.3004], ["Ni", "2b", 0, 0.5, 0.5], ["B", "4g", 0, 0.297, 0]], "relaxed_in": "r²SCAN", "starting_structure": "a measured one from the Crystallography Open Database", "slab": {"atoms": 20, "thickness_A": 15.3, "surface_cell": {"a": 3.18, "b": 4.49, "gamma": 69.3}}}, "ground_state": {"method": "r²SCAN", "program": "dft", "energy_above_hull_meV_per_atom": 0, "magnetic_order": "none"}, "notes_on_the_results": {"notes": ["Another cut of this face gives 3.46 J/m²."]}, "run_times": {"this_property": ["The learned potential PET-OMat, first guess at the structure, which DFT may not use (5 atoms): 8 s on 4 vCPUs (Intel Xeon).", "The learned potential PET-OMat, screening and relaxations of candidate slabs, 3 runs (at most 112 atoms): from 37 s (1 face) to 1.9 min (12 faces) on 16 vCPUs (AMD EPYC), summing to 3.2 min.", "r²SCAN relaxation in a fixed cell, 5 runs (cell with vacuum, 5 steps): from 23 s (20 atoms, 96 k-points) to 68 s (40 atoms, 60 k-points) on 16 vCPUs, summing to 4.2 min.", "r²SCAN single point, 5 runs: from 34 s (10 atoms, 2,023 k-points) to 3.3 min (30 atoms, 130 k-points, cell with vacuum) on 4 vCPUs, summing to 9.4 min.", "r²SCAN single point, 5 runs: from 7 s (5 atoms, 17×17×17 k-mesh) to 48 s (40 atoms, 102 k-points, cell with vacuum) on 16 vCPUs (AMD EPYC), summing to 2.5 min.", "Together these used 3.3 vCPU-hours.", "These runs were for 5 cuts of its faces together."]}}